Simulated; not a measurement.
{"formula": "Sc2AgSn3", "space_group": "C2/c", "property": "optical response and colour of a metal", "method": {"name": "r²SCAN", "program": "dft", "known_error": "In our tests on 21 metals, its reflectance near 633 nm missed the measured one by 4 percentage points in the median, but by 19 to 28 in copper, TiN and AuAl₂, and in an earlier test by 38 in VN."}, "notes": ["The spectrum is that of independent particles, without local fields or spin–orbit coupling. The free electrons' damping isn't calculated, but taken as 0.1 eV. The transitions between bands are smeared by 0.1 eV, and their lifetimes, which would smooth peaks and dips, are left out.", "A reflectance is a flat surface's at normal incidence, and the colour is that of its mirror reflection in daylight. They and ε are means over polarisations. The film is free-standing and has that mean ε, and the sunlight is AM1.5G. The sphere is far smaller than the wavelength, and a value for a range is a mean over photon energy.", "The lowest plasmon is taken as the first energy at which ε₁ rises through zero with an ε₂ under 2, or under 5 if that zero is sharp. The strongest peak of energy loss can lie far higher. Over 8 eV ε₁ often grazes zero, so the plasmon can be many eV wide, and another zero could have counted. Its energy hasn't been tested against measurement."], "structure": {"cell": {"a": 15.364, "b": 6.035, "c": 5.872, "beta": 100.21}, "sites": [["Sc", "8f", 0.1658, 0.134, 0.0856], ["Ag", "4e", 0, 0.4729, 0.25], ["Sn", "4e", 0, 0.9612, 0.25], ["Sn", "8f", 0.1633, 0.3667, 0.5756]], "relaxed_in": "r²SCAN", "starting_structure": "a calculated one from the Alexandria database"}, "values": {"unscreened_plasma_energy_of_free_electrons_eV": 2.9, "least_unscreened_plasma_energy_over_polarisations_eV": 2.44, "polarisation_of_plasmon_and_onset": "in the direction in which the crystal conducts best", "lowest_plasmon_eV": 14.21, "interband_onset_eV": null, "reflectance_percent": {"450 nm": 57, "550 nm": 60, "633 nm": 60, "650 nm": 60}, "permittivity_at_633_nm": {"ε1": -3.0, "ε2": 27}, "interband_ε2": {"0.5 eV": 66, "0.75 eV": 49, "1 eV": 46, "1.25 eV": 42, "1.5 eV": 37, "2 eV": 26, "3 eV": 16, "5 eV": 7.5}, "plasmonic_quality_−ε1/ε2_at_633_nm": 0.11, "colour_CIELAB": {"L*": 82, "a*": -1, "b*": 2, "C*": 2}, "sunlight_absorbed_by_an_opaque_piece_percent": 38, "daylight_through_a_10_nm_film_percent": 18, "width_of_hyperbolic_range_eV": 0.0, "absorption_of_a_small_sphere_in_water_um2_per_um3": {"400 to 700 nm": 13, "700 to 1350 nm": 3.8}, "mean_interband_ε2_from_800_to_2500_nm": 46}, "ground_state": {"method": "r²SCAN", "program": "dft", "energy_above_hull_meV_per_atom": 104, "magnetic_order": "none"}, "notes_on_the_results": {"notes": ["The free electrons' plasma energy is 2.90 eV (3.1 along b, 3.1 at 21° from c and 2.4 at 11° from a). The plasmon is given for light polarised in the direction in which the crystal conducts best. That polarisation's ε₁ first rises through zero at 0.74 eV, but with an ε₂ of 43 that is too damped to count as a plasmon. The lowest zero that is sharp, or has little loss, is the plasmon at 14.21 eV.", "For light polarised in the direction in which the crystal conducts best, the ε₂ of the transitions between bands is already over 1 at 0.3 eV, the lowest energy that is looked at, so no onset is given. A clear window, in which it stays under 1 just above the plasmon, is looked for only where the plasmon lies under 5 eV.", "At 633 nm, by axis, ε is −9.5 + 30i at 29° from a, −0.11 + 22i along b and 0.52 + 27i at 39° from c. Depending on the polarisation, the reflectance runs from 55 to 65%, a contrast of 9 points by the unrounded values.", "The absorption of a small sphere of it in water has no strong, clear peak between 0.5 and 5 eV, but rises to 72 μm² per μm³ by 5 eV. The sphere's plasmon needs ε₁ near −3.5 and a small ε₂.", "From 1.31 eV to 2.08 eV, ε₁ is negative for one polarisation and positive for another, and that is the widest of several such stretches. But to count as hyperbolic it has to be larger in size than ε₂ in both, and no such range is 0.05 eV wide. Within that stretch it comes nearest at 1.40 eV, where ε is −3.6 + 39i at 21° from a and 4.1 + 47i at 11° from c."]}, "run_times": {"this_property": ["r²SCAN single point with independent-particle optics (12 atoms, 240 k-points, 120-point k-mesh for the optics, 180 bands, k·p interpolation between the k-points): 62 s on 16 vCPUs (Intel Xeon)."]}}